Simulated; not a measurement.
{"formula": "MgCd3S4", "space_group": "P-43m", "property": "point defect", "of": {"defect": "S vacancy"}, "method": {"name": "DD-RSH-CAM supercell at one k-point, with the atoms held where r²SCAN+rVV10 left them after a search in PBEsol, and corrected for its size", "program": "VASP 6.6.1, with our DFT code for the band gap and the permittivities, and pydefect 0.10.1 for the correction", "known_error": "Seven anion vacancies' levels were 0.2 eV from measured ones on average."}, "notes": ["Charges from +2 to −2 were calculated, in a supercell of 48 atoms whose images lie 10.0 Å apart. There, at one mean-value k-point, away from Γ, VASP relaxed 13 defect structures with PBEsol, and then, with r²SCAN+rVV10, the best at each charge that the defect held. A relaxation stops, often at its first step in the second functional, once it is predicted to gain under 4 meV more in the first or 8 meV in the second, and that gain is counted. One that runs out of steps may have up to 50 meV left. The size correction (after Kumagai and Oba) uses a static permittivity of 8.1.", "The remaining notes are on the crystal's structure and ground state.", "The gap in r²SCAN+rVV10 is typically 20 to 30% too narrow, by our tests."], "values": {"host_band_gap_eV": 3.38, "stable_charges": [2, 0], "transition_levels": [{"charges": "+2/0", "above_valence_band_eV": 1.96, "below_conduction_band_eV": 1.42}]}, "structure": {"cell": {"a": 5.798}, "sites": [["Mg", "1a", 0, 0, 0], ["Cd", "3c", 0, 0.5, 0.5], ["S", "4e", 0.2435, 0.2435, 0.2435]], "relaxed_in": "r²SCAN+rVV10", "starting_structure": "a calculated one from the Alexandria database"}, "ground_state": {"method": "r²SCAN+rVV10", "program": "our DFT code", "energy_above_hull_meV_per_atom": 17, "magnetic_order": "none"}, "notes_on_the_results": {"notes": ["VASP then ran DD-RSH-CAM on five of the defect's structures and on the perfect cell, with the atoms held. Those are the states that were stable in r²SCAN or might become so, and the hybrid hasn't tested any other charge. The valence-band top is the perfect cell's highest level, moved by r²SCAN's step from its k-point to the true top, and the gap of 3.4 eV is DD-RSH-CAM's by our DFT code. DD-RSH-CAM's share of exact exchange falls from 100% at short range to 20% at long range, which is the inverse of the crystal's electronic permittivity, and is half way between at 0.4 Å.", "As the Fermi level rises through the gap, the defect's charge goes from +2 to 0. (+2/0) lies 1.96 eV above the valence-band top and 1.42 eV below the conduction-band bottom. It takes more than one electron at once (negative U), and there the charge +1 lies 0.41 eV higher. No negative state was found to be stable in the gap (though the crossing (0/−1) lies only 0.34 eV inside the conduction band).", "Counting from the valence-band top, the study from r²SCAN+rVV10's energies, in HSE06's gap of 2.7 eV, has (+2/0) at 1.29 eV. That puts (+2/0) 1.41 eV below HSE06's conduction-band bottom.", "At a charge of +2, its nearest Mg (at first 2.45 Å away) moves about 0.6 Å outwards, and its 3 nearest Cd (at first 2.53 Å away) move about 0.6 Å outwards. At a charge of 0, its nearest Mg (at first 2.45 Å away) moves about 0.35 Å outwards, and its 3 nearest Cd (at first 2.53 Å away) move about 0.55 Å inwards."]}, "run_times": {"this_property": ["Our DFT code, r²SCAN DFPT permittivity and Born charges with their ground state (8 atoms, 5×5×5 k-mesh, further k-points of its own for the field's response): 27 s on 4 vCPUs (AMD EPYC).", "Our DFT code, RPA@r²SCAN dielectric matrix at one q-point with its ground state (8 atoms, 4 k-points, 813 empty bands, 150 eV screening cutoff): 10 s on 16 vCPUs (AMD EPYC).", "Our DFT code, DD-RSH-CAM single point (8 atoms, 54 k-points): 20 s on 16 vCPUs (AMD EPYC).", "Our DFT code, r²SCAN single point, 2 runs (8 atoms): 6 s (54 k-points) and 8 s (256 k-points) on 4 vCPUs (AMD EPYC).", "Our DFT code, r²SCAN single point with band energies, 3 runs (8 atoms): from 7 s (54 k-points, bands at 2 k-points) to 9 s (54 k-points, bands at 19 k-points) on 4 vCPUs (AMD EPYC), summing to 24 s.", "Our DFT code, HSE06 single point (8 atoms, 54 k-points): 14 s on 16 vCPUs (AMD EPYC).", "Our DFT code, r²SCAN DFPT Γ-point phonons, permittivity and Born charges with their ground state (8 atoms, 5×5×5 k-mesh, further k-points of its own for the field's response): 25 s on 16 vCPUs (AMD EPYC).", "pydefect, finite-size charge corrections, 18 runs: 1 to 3 s each on 4 vCPUs (AMD EPYC), summing to 43 s.", "Its runs, timed or not, include those on the perfect crystal, and the semilocal search for the defect's structures."]}}